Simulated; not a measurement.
{"formula": "NbV3Mn4", "space_group": "Pmmm", "property": "magnetocrystalline anisotropy and orbital moments", "method": {"name": "r²SCAN with spin–orbit coupling, in the projected form, by second variation, summed by tetrahedra", "program": "dft", "known_error": "On 20 ferromagnetic metals in our tests, given their measured structures and orders, it had the measured easy direction for 16 and the anisotropy constant within a factor of two for 10, but another order can reverse its sign. r²SCAN has no unique form for spins that can tilt. On 60 random magnets with small cells, in the DFT code but with smearing, older PAW data and coarser k-meshes, the spin–orbit part in its multicollinear form, which we trust less, differed from the projected form's by a median of 21%, and had the other sign for 6. In the projected form, second variation came within 10% of self-consistent runs for 56 of the 58 of those that had both."}, "notes": ["The anisotropy is for 0 K, and includes the dipolar energy. We haven't tested the orbital moments against measurements.", "The remaining notes are on the crystal's structure and ground state.", "r²SCAN can give a metal moments that are too large, or that the real one lacks, and can choose the wrong order.", "r²SCAN's large moments on V made several metals' volumes over 5% too large in our tests."], "structure": {"cell": {"a": 3.013, "b": 4.271, "c": 8.6}, "sites": [["Nb", "1a", 0, 0, 0], ["V", "1c", 0, 0, 0.5], ["V", "2r", 0, 0.5, 0.2531], ["Mn", "1f", 0.5, 0.5, 0], ["Mn", "1h", 0.5, 0.5, 0.5], ["Mn", "2s", 0.5, 0, 0.2589]], "relaxed_in": "r²SCAN", "starting_structure": "a calculated one from the Alexandria database"}, "values": {"anisotropy_constant_MJ_per_m3": 0.088, "anisotropy_energy_meV_per_magnetic_atom": 0.0087, "easy_axis": "c", "hard_axis": "b", "direction_is_clear_of_the_k_point_error": true, "spin_magnetisation_T": 0.19, "orbital_moments_μB": {"spins along c": {"Nb": -0.023, "V1": -0.026, "V2": -0.028, "Mn1": 0.007, "Mn2": 0.009, "Mn3": 0.009}, "spins along a": {"Nb": -0.021, "V1": -0.025, "V2": -0.029, "Mn1": 0.009, "Mn2": 0.01, "Mn3": 0.009}}}, "ground_state": {"method": "r²SCAN", "program": "dft", "energy_above_hull_meV_per_atom": 47, "magnetic_order": "ferrimagnetic"}, "notes_on_the_results": {"notes": ["In the calculated order, spins are opposed in all of the Mn3–V1 pairs at 2.56 Å and in all of the Mn2–V2 pairs at 2.60 Å. An element's sites are numbered as they come in the structure. The real crystal's pattern can be another.", "Spin–orbit coupling is added to the collinear state by second variation. In r²SCAN the spin moments within atomic spheres are Nb −0.85, V1 −2.00, V2 −2.06, Mn1 2.40, Mn2 2.86, Mn3 2.71 μB. The magnetic atoms are taken to be those of V1, V2, Mn1, Mn2 and Mn3.", "The easiest direction is c. Spins along a cost 0.0087 meV per magnetic atom more, and along b, the hardest, 0.0306. The barrier between the first two is K = 0.088 MJ/m³, to within about 0.032 from the k-points and how they are summed.", "In meV per magnetic atom, the energy along a less that along c is made of +0.0084 from spin–orbit coupling in second variation with smearing, +0.0012 from removing the smearing and −0.0009 from the dipolar fields between the atoms (without a sample's shape). Half the change in each element's spin–orbit energy is Nb −0.0002, V +0.0027, Mn +0.0052. That splits what two elements cause together equally between them, and would add up to the first part if second order were exact.", "Orbital moments are means over a site's atoms, projected on orthogonalised (Löwdin) atomic orbitals, in second variation, and positive where parallel to the atom's spin.", "The anisotropy field 2|K|/M would be 1.15 T and the hardness 1.73, but no field, magnetic hardness or energy product is given as a value where μ₀M is under 0.2 T.", "The dipolar part is summed over the spin density of the run without spin–orbit coupling. It leaves out each atom's field on itself, taking an atom to be all the points that lie nearest to it. With touching spheres as the atoms, it would be −0.0008 meV per magnetic atom, in place of −0.0009.", "In its projected form, r²SCAN sees the spin density only along the direction that is being tested, so a tilt of the spins away from that direction has no exchange field.", "The finest k-mesh has 3,920 points. The directions' energies are summed on it by tetrahedra, which have no smearing but converge more slowly with the k-mesh. The density, the spin and orbital moments and the elements' shares have a Gaussian smearing of 0.1 eV. The PAW data and the cutoff, of 528 eV, are the defaults of the DFT code."]}, "run_times": {"this_property": ["r²SCAN single point (8 atoms, 490 k-points, spin-polarised): 38 s on 4 vCPUs (Intel Xeon).", "NumPy and SciPy, dipolar sum over the spin density: 5 s on 4 vCPUs (Intel Xeon).", "r²SCAN single point with force-theorem magnetic anisotropy, continued from the converged state (8 atoms, 490 k-points, 3,920-point k-mesh for the non-self-consistent bands, spin-polarised): 5.3 min on 4 vCPUs (Intel Xeon).", "Together these used 24 vCPU-minutes."]}}